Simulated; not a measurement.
{"property": "migration barrier, by several methods", "host": "TiO2", "host_structure": "rutile", "defect": "interstitial Cl", "charge": -1, "unpaired_electrons": 0, "definition": "The highest point of the lowest path that was found on which the guest can travel without end in at least one direction, counted from the defect's lowest form (a form is a relaxed local minimum), at a fixed charge and spin. As for diffusion in equilibrium, the path needn't pass through that form, though a guest that starts there has to get out of it first. The guest may take a host atom's site while that atom stays beside it (within 3.3 Å for the lowest form, unless the path has a lower one, and about 4.5 Å on the way, or 0.3 Å more in the larger cell). It leaves out the energy to form the defect, and any trapping at others. That path is r²SCAN's, for travel in all three dimensions. A rough first look in r²SCAN tried the charges +1 and −1. This one was taken as the lowest of those over part of the gap. It needn't be the stable one at a given Fermi level.", "in_every_method": "The structures are r²SCAN's, in fixed supercells on the host's r²SCAN lattice, and the other methods' values are at those. A method shares the doubts of those that it builds on. There is no zero-point, thermal or spin–orbit term, and the two functionals have no added dispersion term. The values are for supercells with no spin polarisation, and a state with opposite moments on two parts of the defect can be lower. A charged cell has a uniform background, and no correction, which would nearly cancel in a barrier.", "check_against_measurements": "The only measured barriers of interstitials in oxides were of H, Li and He in TiO₂, SnO₂ and In₂O₃. The methods agreed far better with each other than with those. The search can miss a lower form or path, which no later method would mend, and a measured barrier can include trapping or be along a harder direction.", "methods": [{"method": "r²SCAN", "program": "dft", "how": "Plane-wave PAW DFT, on the host's r²SCAN lattice, with the supercell fixed and all atoms free. Forms were relaxed from many starts and joined by climbing-image elastic bands, in r²SCAN at 420 eV, in 72 sites with one mean-value k-point. The search then went on from its low forms and hops in 270 sites with one mean-value k-point. In all it took 148 relaxations and 88 bands in r²SCAN. r²SCAN's barrier is from single points on the deciding structures, at 520 eV with 2×2×2 k-points. Those runs were made earlier, and aren't among the times below.", "known_error": "It missed 5 measured barriers in oxides by 0.42 eV on average (at worst 1.16 too low).", "doubts": ["Some of these results are doubtful; see the notes after them."], "barrier_eV": 1.44, "notes_on_the_results": {"doubts": ["r²SCAN's barrier changed by +0.42 eV from the smaller supercell to the larger, so it may not be converged in the cell's size.", "In r²SCAN another form that isn't compact lies up to 0.5 eV below the one that the barrier counts from. It isn't the zero here, so the barrier may be too low by that much, or the defect may break up before it travels."]}}, {"method": "HSE06", "program": "dft", "how": "r²SCAN's value, plus the change from r²SCAN to HSE06 in self-consistent single points, in 72 sites at 520 eV with one mean-value k-point.", "known_error": "It missed 5 measured barriers in oxides by 0.44 eV on average (at worst 1.17 too low).", "doubts": ["Some of these results are doubtful; see the notes after them."], "barrier_eV": 1.44, "notes_on_the_results": {"doubts": ["r²SCAN's value in the smaller cell, where this and the later corrections are taken, differs from the larger cell's by 0.29 eV."]}}, {"method": "RPA+ on r²SCAN's orbitals", "program": "dft", "how": "r²SCAN's value, plus the change from r²SCAN to exact exchange with random-phase correlation and a local short-range correction, evaluated once on r²SCAN's orbitals. That is for the whole cell of 72 sites at 500 eV, without the cores' correlation, at the one k-point (½, ½, 0).", "known_error": "It missed 5 measured barriers in oxides by 0.47 eV on average (at worst 1.16 too low). Another k-point moved its change by up to 0.24 eV in a test with a small gap, and by 0.03 or less in four others.", "barrier_eV": 1.46, "each_run_with_its_scf": ["9.9 minutes on 32 vCPUs, with 18 GiB", "10.3 minutes on 32 vCPUs, with 17 GiB"]}, {"method": "RPA+ on HSE06's orbitals", "program": "dft", "how": "HSE06's value, plus the change from HSE06 to exact exchange with random-phase correlation and a local short-range correction, evaluated once on HSE06's orbitals. That is for the whole cell of 72 sites at 500 eV, without the cores' correlation, at the one k-point (½, ½, 0).", "known_error": "It missed 5 measured barriers in oxides by 0.47 eV on average (at worst 1.16 too low). Other k-points moved its change by up to 0.05 eV in five hops in Si and Ge.", "barrier_eV": 1.47, "each_run_with_its_scf": ["15.5 minutes on 32 vCPUs, with 22 GiB", "15.4 minutes on 32 vCPUs, with 22 GiB"]}, {"method": "CCSD(T) embedded in RPA+", "program": "dft", "how": "The value in RPA+ on HSE06's orbitals, plus the change when coupled cluster with singles, doubles and perturbative triples replaces it for a region around the defect, in the same cell and at the same k-point. It keeps about 8 to 11 virtual natural orbitals for each occupied one, with an MP2 correction for more. The rest of the crystal stays in RPA+.", "known_error": "It missed 5 measured barriers in oxides by 0.46 eV on average (at worst 1.13 too low). A larger region or more virtual orbitals moved it by up to 0.03 eV in five simple closed-shell hops.", "why_null": "It wasn't run, since a region of whole shells, with all the nearest neighbours of the atoms that change, would have over about 48 occupied orbitals, the limit that was set for these machines' memory.", "barrier_eV": null}], "structures": {"about": "r²SCAN's places in the smaller cell, in Å, of the atoms near the change, at the minimum and then at the saddle, where like atoms are paired by nearness. The saddle needn't lie beside the minimum, so the arrows needn't show a single hop, and an atom's periodic image may be nearer to the guest than the place that is shown.", "unit_cell_ang": [[4.597, 0.0, 0.0], [0.0, 4.597, 0.0], [0.0, 0.0, 2.953]], "supercell_ang": [[9.194, 0.0, 0.0], [0.0, 9.194, 0.0], [4.597, 4.597, 8.86]], "atoms": ["Cl 0.00 0.00 0.00 → -1.32 0.70 0.82", "O 0.84 -1.89 -2.81 → 0.76 -0.16 -0.04", "O -2.43 -0.27 1.55 → -2.93 -0.91 1.69", "O 2.29 -3.43 -2.86 → 1.72 -2.57 -2.87", "Ti -1.94 -1.24 0.01 → -1.51 -1.44 0.00", "Ti 0.83 -3.39 -4.28 → 0.81 -3.34 -4.38", "Ti 0.97 1.51 -1.53 → 0.83 1.15 -1.45", "Ti 0.79 -3.42 -1.43 → 0.83 -3.53 -1.45", "Ti -1.38 -1.20 2.99 → -1.49 -1.15 3.03", "Ti -3.84 1.15 1.67 → -3.81 0.87 1.57", "Ti 2.79 -1.42 -2.85 → 3.24 -1.22 -2.90", "Ti 0.85 1.33 1.71 → 0.88 1.18 1.50", "Ti 2.92 -5.40 -2.92 → 3.00 -5.78 -2.92", "Ti -1.12 -1.19 -2.84 → -1.65 -1.14 -2.89", "Ti 3.13 -1.03 0.04 → 2.69 -0.96 0.03", "O 2.31 -0.19 -1.46 → 2.41 -0.09 -1.63", "O 2.09 -4.97 -4.55 → 2.19 -4.86 -4.39", "O -0.74 -2.12 -4.48 → -0.57 -2.00 -4.36", "O 1.99 -5.10 -1.29 → 2.19 -4.86 -1.41", "O -0.87 -2.25 -1.28 → -0.62 -2.09 -1.47", "O 2.28 -0.21 1.56 → 2.31 -0.13 1.71", "Ti -3.91 -3.53 1.58 → -3.79 -3.08 1.61", "O -2.92 -2.63 2.96 → -2.81 -2.71 3.20", "O -0.58 2.54 1.55 → -0.47 2.80 1.61", "O 1.73 1.97 0.14 → 1.67 2.14 0.10", "O -0.07 0.41 -2.86 → -0.12 0.24 -2.80", "O -3.08 -2.64 0.10 → -2.88 -2.68 -0.03", "O -2.88 2.05 0.06 → -3.10 2.21 -0.02", "O 4.56 -4.43 -2.89 → 4.46 -4.37 -2.90", "O -0.14 -4.36 -2.91 → -0.07 -4.36 -2.91", "O -4.68 0.27 3.05 → -4.72 0.28 3.08", "O -0.69 -2.15 1.53 → -0.61 -2.06 1.54", "O 3.97 -2.08 -1.42 → 3.94 -2.06 -1.37", "O 1.66 -2.54 0.01 → 1.70 -2.57 0.06", "O 3.96 -2.08 -4.33 → 4.03 -2.06 -4.42", "O 2.19 -0.27 -4.35 → 2.15 -0.36 -4.33", "O -5.23 -2.09 1.53 → -5.29 -2.04 1.54", "O -0.07 0.25 3.00 → -0.05 0.18 3.11", "O -2.41 -0.29 -1.47 → -2.44 -0.31 -1.40", "O -4.65 0.22 0.07 → -4.74 0.25 0.07", "O -2.90 2.06 3.07 → -2.87 1.98 2.96", "O -0.54 2.59 -1.41 → -0.60 2.54 -1.36", "Ti -1.61 3.42 0.08 → -1.65 3.61 0.07"]}, "run_times": ["r²SCAN single point, in the DFT code, 2 runs (73 atoms): 8 to 9 s each on 16 vCPUs (AMD EPYC).", "HSE06 single point, in the DFT code, 2 runs (73 atoms): 30 to 34 s each on 16 vCPUs (AMD EPYC).", "RPA+ single point on r²SCAN's orbitals, in the DFT code, 2 runs (73 atoms): 598 to 620 s each on 32 vCPUs (AMD EPYC).", "RPA+ single point on HSE06's orbitals, in the DFT code, 2 runs (73 atoms): 926 to 932 s each on 32 vCPUs (AMD EPYC)."]}